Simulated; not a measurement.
{"property": "binding of a point defect to a dislocation", "host": "GaP", "host_structure": "zinc-blende", "dislocation": "perfect 60° dislocation", "burgers_vector": "1/2⟨110⟩, 3.86 Å long", "line": "⟨110⟩", "glide_plane": "{111}", "core": "Ga core", "form": "glide set, with a 5/7 ring and a single period (rings as seen along the line)", "defect": "Cd in place of Ga", "series": ["Substitutes for Ga, and its vacancy, at the perfect 60° dislocation (Ga core) in GaP, by defect", "Cd in place of Ga at the dislocations of GaP, by dislocation"], "definition": "The defect's energy in the perfect crystal less that at its best place found at the core, each over the same cell without it, so that a positive value means attraction. The defect is defined by the atoms added and removed, and may take any shape. The main value has the Fermi level at the middle of each method's own gap, and on each side the charge that HSE06 makes stable there, among those found. The cores' own bands keep their filling.", "cell": "A periodic cell of 576 atoms, 15.4 Å long along the line, has two straight dislocations of opposite sign. Each lies 19 Å from the nearest other, and the cell was strained to cancel its mean stress, except along the line. They were begun undissociated, and the cell is too small for widely split partials. The two cores are chemically unlike, and can carry opposite charges, which shifts each one's electrostatic potential. One dislocation takes the defect.", "method": "Plane-wave PAW DFT in our DFT code, at 0 K, with no vibrations or spin–orbit coupling. Every run has a cutoff of 330 eV (the middle of its fade, and below the program's default for many elements) and Gaussian smearing of 0.01 eV. r²SCAN relaxed the structures, at its own lattice. The values in HSE06 and a dielectric-dependent r²SCAN hybrid (10.7% exact exchange, which is 1/ε∞ in r²SCAN) are single points on those. Each supercell's energy follows our DFT code's search for lower electronic states, magnetic ones included. The reference is a perfect supercell of 576 atoms with the same length along the line. Forces are under 0.02 eV/Å, at the k-point (¼, ¼, ¼). Charged cells have Kumagai and Oba's correction, with r²SCAN's static permittivity (a mean of 11.4), and the two cells are aligned by the potential at the atoms farthest from the cores. A charge counts only where our own test finds its carriers bound to the defect, and not spread through the cell or along a core. A carrier that only a hybrid's own relaxation would trap is missed.", "search": "At the core the learned potential PET-MAD made 56 relaxations, from unlike sites and from random leaps. At each charge of the main search another learned potential relaxed 36 starts. DFT relaxed 20 structures: the lowest of those and some sites picked for their strain or bonding, and at other charges its own lowest and some with a bond opened. The perfect crystal was searched likewise, with 4 in DFT.", "known_errors": "This kind of calculation missed its small check against measurements. In Si, r²SCAN binds neutral O 44% and neutral B 90% more strongly than measured, and neutral Au 53% more weakly, though measurements average over sites. A weaker check of sites, mostly against images of nitride alloys, passed with 9 of 10: in eight cases in GaN, AlN and diamond (four from one experiment) r²SCAN puts the solute on the observed side of the core, as its size alone would, and in GaN it picks the dislocation that gathers more Al, but not the one that gathers more Mg. Binding energies in other hosts, and the charge levels, are unchecked. In 15 repeats, a cell with 1.8 times the atoms changed r²SCAN's binding by 0.025 eV (3%) on average, and by up to 0.08 eV (20%) for a charged dopant in GaAs. In 5, a longer line changed it by 0.016 eV (1%) on average. In 29 random cases, two searches from different seeds, one twice as wide and neither with exchanges of atoms, gave main values within 0.05 eV in 25. For a vacancy and an interstitial in SiC they differed by 0.6 and 0.7 eV (19 and 66%). In 6 cases the energy at some charge differed by over 0.1 eV, so the other charges and the levels are less sure. On 67 bindings in 14 semiconductors, r²SCAN in VASP differed by 0.024 eV (2%) on average, and at most by 0.18 eV (43%), for Cu in InP. That leaves out five in which VASP ended in another spin state, and those in which it gave no value. In 58 tests of r²SCAN, PBEsol and RPBE on small cells, these settings gave forces within 0.5% of those at 600 eV with the default cores.", "doubts": ["A charged defect's binding here includes the electrostatic potential of a charged line, which depends on the distance to the other core, and in a real crystal on its screening."], "charge": {"at_the_core": -1, "in_the_perfect_crystal": -1}, "binding_energy_eV": {"r²SCAN": 0.8, "HSE06": 0.82, "dielectric-dependent r²SCAN hybrid": 0.82}, "agreement": "All find attraction. They span 0.02 eV, or 2% of their mean size.", "second_code": {"about": "r²SCAN single points on the same structures and k-points, in VASP at 520 eV with its own PAW files and from the same starting moments, with the charge −1 on both sides.", "binding_eV": {"VASP": 0.8, "our DFT code": 0.8}}, "by_charge": {"+3": {"r²SCAN at the core": "leaves holes in a band", "r²SCAN in the perfect crystal": "not calculated"}, "+1": {"r²SCAN at the core": "3 P + 3 Ga at 2.48–2.97 Å, 0.0 μB", "r²SCAN in the perfect crystal": "leaves holes in a band"}, "0": {"r²SCAN at the core": "2 P + 1 Ga at 2.42–2.58 Å, 1.0 μB", "r²SCAN in the perfect crystal": "leaves holes in a band"}, "−1": {"r²SCAN at the core": "4 P at 2.53–2.61 Å, 0.0 μB", "r²SCAN in the perfect crystal": "4 P at 2.49–2.50 Å, 0.0 μB", "binding_eV": {"r²SCAN": 0.8, "HSE06": 0.82}}}, "charge_levels": {"about": "Transitions between the charges that count, in eV above the perfect crystal's valence edge, so with no shallow, hydrogen-like ones. HSE06 has only the charges that r²SCAN makes stable, or nearly so, in or near its gap, at the core or in the crystal. The core's are given only within the window in which the clean core stays neutral, as judged by the clean array's bands and by opening or forming a bond to trap two carriers, with like trials of one. Here it's narrowed by a deeper trap, which separate runs found by relaxing a guest's charged form without the guest.", "r²SCAN": {"crystal's_gap": 1.85, "in_the_perfect_crystal": "none found", "window": [0.22, 1.11], "at_the_core": "none found", "binding_eV_with_the_Fermi_level_at_the_window's_ends": [0.8, 0.8]}, "HSE06": {"crystal's_gap": 2.23, "in_the_perfect_crystal": "none found", "window": [0.28, 1.47], "at_the_core": {"+1/−1": 0.47}, "binding_eV_with_the_Fermi_level_at_the_window's_ends": [1.21, 0.82]}}, "by_place": {"about": "r²SCAN's binding at each unlike place that it relaxed, with the charge −1 there and in the perfect crystal.", "columns": ["x from the core's middle (Å)", "y", "the clean site's volume (% over the crystal's)", "nearest atoms", "binding (eV)"], "rows": [[-1.4, -2.5, 8.9, "4 P at 2.53–2.61 Å", 0.8], [2.2, -2.5, 10.5, "4 P at 2.54–2.61 Å", 0.79], [-0.2, 0.9, 18.7, "2 P + 2 Ga at 2.43–2.93 Å", 0.52], [-1.5, 3.8, -6.7, "4 P at 2.48–2.57 Å", 0.01], [-9.1, -8.9, 0.2, "4 P at 2.50 Å", 0.0, "between the dislocations"], [2.1, 0.8, 0.0, "3 P + 1 Ga at 2.44–2.55 Å", 0.0]]}, "structures_in_r²SCAN": {"about": "Of the main states. Atoms are given in Å from the guest, with z along the line, and at the core y normal to {111}. The crystal's nearest neighbours are 2.36 Å apart. A Löwdin charge depends on its basis, and suits only a comparison of the two places.", "clean_core": {"period_ang": 3.86, "in_7.71_ang_of_line": {"rings_of_3_4_5_or_7_atoms": {"5": 2, "7": 6}, "atoms_without_their_four_usual_neighbours": {"Ga bonded to 1 Ga and 2 P": 2, "Ga bonded to 1 Ga and 3 P": 2}}, "shortest_and_longest_bonds_ang": {"Ga–P": [2.28, 2.56], "Ga–Ga": [2.41, 2.41]}, "least_and_greatest_bond_angle_deg": [93, 143]}, "at_the_core": {"ang_from_the_core's_middle": 2.9, "side": "away from the extra half-plane (stretched)", "clean_site's_Voronoi_volume_percent_over_the_crystal's": 8.9, "clean_site's_neighbours": {"P": 4}, "electron's_potential_energy_at_the_clean_site_over_the_far_atoms'_eV": -0.32, "nearest_atoms": "4 P at 2.53–2.61 Å", "ang_off_its_site": 0.1, "host_atoms_that_moved_over_0.3_bonds": 0, "Lowdin_charge_e": 1.29, "moment_added_to_the_cell_muB": 0.0, "charge_correction_eV": 0.06, "atoms": ["Cd 0.00 0.00 0.00", "P 1.38 -0.64 -2.01", "P -2.42 -0.84 -0.13", "P 1.41 -0.66 2.06", "P -0.80 2.44 -0.44", "Ga 1.13 3.58 -0.14", "Ga 1.28 -3.05 -1.86", "Ga -0.02 0.01 3.81", "Ga -2.23 -3.19 -0.01", "Ga -0.02 0.03 -3.91", "Ga 1.29 -3.07 2.05", "Ga -3.58 -0.08 1.75", "Ga -1.93 3.19 1.46", "Ga 3.74 0.03 -1.66", "Ga -3.57 -0.08 -2.08", "P -0.73 2.33 3.43"]}, "in_the_perfect_crystal": {"nearest_atoms": "4 P at 2.49–2.50 Å", "ang_off_its_site": 0.0, "host_atoms_that_moved_over_0.3_bonds": 0, "Lowdin_charge_e": 1.32, "moment_added_to_the_cell_muB": 0.0, "charge_correction_eV": 0.07, "atoms": ["Cd 0.00 0.00 0.00", "P 1.18 -0.84 2.03", "P 1.18 -0.84 -2.03", "P -2.35 -0.83 0.00", "P 0.00 2.50 0.00", "Ga 0.03 -0.02 -3.87", "Ga 0.03 -0.02 3.87", "Ga -3.37 -0.02 -1.92", "Ga -3.37 -0.02 1.92", "Ga -1.11 3.18 -1.92", "Ga -2.26 -3.15 0.00", "Ga -1.10 3.18 1.92", "Ga 2.22 3.18 0.00", "Ga 1.14 -3.15 -1.95", "Ga 3.35 -0.02 -1.95", "Ga 1.14 -3.15 1.96", "Ga 3.35 -0.02 1.96"]}}, "run_times": ["r²SCAN relaxation of the host alone in the dipole's cell, with a search for lower electronic states, in our DFT code (576 atoms): 45 s on one H100.", "a search of a defect's sites and shapes, with the learned potential PET-MAD, 2 runs (576 atoms): 229 to 293 s each on 16 vCPUs (AMD EPYC 9755).", "r²SCAN relaxation of the defect in the dipole's cell, with a search for lower electronic states, in our DFT code, 20 runs (576 atoms): 43 to 176 s each on one H100.", "relaxations with a learned potential, and not DFT, 7 runs (576 atoms): 3 to 8 s each on one shared H100.", "r²SCAN relaxation of the host after the guest has left, in the dipole's cell, with a search for lower electronic states, in our DFT code, 2 runs (576 atoms): 52 to 53 s each on one H100.", "HSE06 single point of the defect in the dipole's cell, with a search for lower electronic states, in our DFT code, 2 runs (576 atoms): 91 to 94 s each on one H100.", "HSE06 single point of the host alone in the dipole's cell, with a search for lower electronic states, in our DFT code (576 atoms): 85 s on one H100.", "r²SCAN relaxation of carriers that the clean core traps, in the dipole's cell, with a search for lower electronic states, in our DFT code, 6 runs (576 atoms): 64 to 160 s each on one H100.", "HSE06 single point of carriers that the clean core traps, in the dipole's cell, with a search for lower electronic states, in our DFT code, 2 runs (576 atoms): 90 to 91 s each on one H100.", "dielectric-dependent r²SCAN hybrid single point of the defect in the dipole's cell, with a search for lower electronic states, in our DFT code (576 atoms): 121 s on one H100.", "dielectric-dependent r²SCAN hybrid single point of the host alone in the dipole's cell, with a search for lower electronic states, in our DFT code (576 atoms): 116 s on one H100.", "r²SCAN relaxation of the host alone in the perfect supercell, with a search for lower electronic states, in our DFT code (576 atoms): 35 s on one H200.", "r²SCAN relaxation of the defect in the perfect supercell, with a search for lower electronic states, in our DFT code, 4 runs (576 atoms): 40 to 73 s each on one H100.", "HSE06 single point of the defect in the perfect supercell, with a search for lower electronic states, in our DFT code (576 atoms): 90 s on one H100.", "HSE06 single point of the host alone in the perfect supercell, with a search for lower electronic states, in our DFT code (576 atoms): 79 s on one H200.", "dielectric-dependent r²SCAN hybrid single point of the defect in the perfect supercell, with a search for lower electronic states, in our DFT code (576 atoms): 123 s on one H100.", "dielectric-dependent r²SCAN hybrid single point of the host alone in the perfect supercell, with a search for lower electronic states, in our DFT code (576 atoms): 112 s on one H200."]}